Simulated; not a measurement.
{"formula": "Bi2W2O9", "space_group": "Pbcn", "property": "pair of antisites", "of": {"defect": "Bi and W on each other's sites", "charge": 0}, "method": {"name": "r²SCAN supercell, relaxed in a fixed cell", "program": "dft", "known_error": "It wasn't checked against measurement; in our tests larger cells changed it by up to 0.52 eV, and may change it by more where the two atoms aren't neighbours or leave their sites."}, "notes": ["Two nearby atoms of unlike elements, from among Bi and W, were exchanged in a supercell of 208 atoms that repeats every 10.9 Å, and all atoms were relaxed in the fixed cell.", "Only the neutral defect was calculated, though in a crystal with a gap a charged one may cost less.", "The values leave out spin–orbit coupling."], "structure": {"cell": {"a": 23.837, "b": 5.437, "c": 5.458}, "sites": [["Bi", "8d", 0.1963, 0.2282, 0.134], ["W", "8d", 0.0764, 0.2543, 0.6666], ["O", "4c", 0, 0.6911, 0.25], ["O", "8d", 0.0655, 0.0423, 0.4256], ["O", "8d", 0.0879, 0.4695, 0.9937], ["O", "8d", 0.1514, 0.1809, 0.7269], ["O", "8d", 0.2498, 0.0121, 0.414]], "relaxed_in": "r²SCAN", "starting_structure": "a measured one from the Crystallography Open Database"}, "values": {"energy_to_exchange_two_nearby_atoms_eV": 2.72}, "ground_state": {"method": "r²SCAN", "program": "dft", "energy_above_hull_meV_per_atom": 0, "magnetic_order": "none"}, "notes_on_the_results": {"notes": ["The cheapest pair is Bi–W (3.88 Å), whose exchange takes 2.72 eV.", "The mean distance to the atoms that were nearest to each site goes from 2.25 to 1.88 Å with W on Bi's site (3 O) and from 1.83 to 2.34 Å with Bi on W's site (4 O, which end at 2.10 to 2.91 Å). Those atoms are each site's nearest before the swap, and needn't be so afterwards. The distances that shorten by 0.4 Å or more, to under 3.6 Å, are 1 O–W from 2.52 to 1.70 Å, 1 O–W from 2.31 to 1.90 Å, 1 O–W from 2.52 to 1.99 Å, 1 Bi–O from 3.00 to 2.50 Å, 1 O–W from 3.70 to 2.82 Å, 1 Bi–O from 3.42 to 2.96 Å and 8 more, which may include new bonds. In all, 1 W and 1 O move by 0.9 to 2.1 Å.", "The crystal's gap in r²SCAN is 2.82 eV, and the swap leaves no level deep in it, and no free electrons or holes. Its filled levels lie up to about 0.3 eV above the valence band.", "A learned potential (PET-OMat) finds the crystal itself ready to distort, which may be its own error, so DFT started from the undistorted crystal. Other minima weren't looked for, and one may be lower. Also relaxed: Bi–W (3.83 Å), 0.30 eV higher; Bi–W (4.02 Å), 0.76 eV higher; Bi–W (4.08 Å), 1.63 eV higher.", "The remaining notes are on the crystal's structure and ground state.", "Without spin–orbit coupling, a wide gap in r²SCAN of an oxide of Bi is typically within about 10% of the measured edge of absorption."]}, "run_times": {"this_property": ["Choice of a supercell: 2 s on 16 vCPUs (Intel Xeon).", "The learned potential PET-OMat, relaxations of a supercell with an antisite pair (208 atoms, 4 defect positions): 5.6 min on 16 vCPUs (AMD EPYC).", "r²SCAN relaxation in a fixed cell, 5 runs (208 atoms, 3 k-points): from 3.0 min (10 steps) to 13 min (28 steps) on 16 vCPUs (AMD EPYC), summing to 44 min.", "r²SCAN single point, 10 runs: from 26 s (52 atoms, 48 k-points) to 5.9 min (208 atoms, 12 k-points) on 16 vCPUs (AMD EPYC), summing to 29 min.", "r²SCAN single point (52 atoms, 12 k-points): 30 s on 4 vCPUs (AMD EPYC).", "Together these used 21 vCPU-hours.", "Its runs, timed or not, include those on the perfect crystal."]}}